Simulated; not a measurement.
{"formula": "Ca2(CN2)F2", "space_group": "P-3m1", "property": "Seebeck coefficient against doping and temperature", "of": {"carriers": "holes"}, "method": {"name": "Boltzmann equation at a constant relaxation time, on HSE06's bands with spin–orbit coupling, as our own script fitted them to its levels and r²SCAN's", "program": "The DFT code and BoltzTraP2 26.3.1", "known_error": "In our only tests with gaps over 1 eV in r²SCAN, on three oxides and TiCoSb, whose gaps reach 2.2 eV, it fell short of all 14 measured coefficients, typically by a third. Our checks add no k-points between the lines that a note describes, so a value can occasionally be off by several times what they show, above all where many bands cross near an edge, as in a supercell."}, "notes": ["Each mass is that of one parabolic band with as many holes and the same conductivity or Seebeck coefficient.", "While one sign of carrier conducts, the coefficient depends on how the relaxation time changes with energy, and not on its length. The second set of values has scattering in proportion to the density of states, which in doped crystals missed measurements by more, nearly always falling short, and sometimes had the wrong sign.", "Doping only moves the Fermi level in the static crystal's bands, which is crude at 10²¹ per cm³. Phonon drag and polarons are left out, and whether the crystal can be so doped or so heated isn't calculated.", "The remaining notes are on the crystal's structure and ground state.", "The gap in r²SCAN is typically 20 to 30% too narrow, by our tests."], "caution": "Some of these results are doubtful; see the notes after them.", "values": {"net_doping_per_cm3": [1e+18, 1e+19, 1e+20, 1e+21], "seebeck_coefficient_microvolt_per_K": {"300 K": [776, 577, 379, 184], "600 K": [841, 643, 445, 248], "900 K": [874, 675, 477, 278]}, "seebeck_coefficient_with_scattering_by_density_of_states_microvolt_per_K": {"300 K": [753, 555, 357, 164], "600 K": [822, 624, 426, 230], "900 K": [868, 670, 472, 276]}, "seebeck_coefficient_by_axis_microvolt_per_K": {"a": {"300 K": [776, 577, 379, 184], "600 K": [841, 643, 445, 248], "900 K": [873, 675, 476, 278]}, "c": {"300 K": [772, 574, 376, 178], "600 K": [842, 643, 445, 249], "900 K": [894, 696, 498, 302]}}, "conductivity_over_relaxation_time_1e18_per_ohm_m_s": {"300 K": [0.0042, 0.042, 0.42, 4.1], "600 K": [0.0038, 0.038, 0.38, 3.7], "900 K": [0.0034, 0.034, 0.34, 3.3]}, "conductivity_over_relaxation_time_by_axis_1e18_per_ohm_m_s": {"a": {"300 K": [0.0062, 0.062, 0.62, 6.1], "600 K": [0.0056, 0.056, 0.55, 5.4], "900 K": [0.005, 0.05, 0.5, 4.9]}, "c": {"300 K": [0.00018, 0.0018, 0.018, 0.18], "600 K": [0.00016, 0.0016, 0.016, 0.16], "900 K": [0.00015, 0.0015, 0.015, 0.15]}}, "fermi_level_below_the_valence_band_top_eV": {"300 K": [-0.17, -0.11, -0.05, 0.02], "600 K": [-0.4, -0.28, -0.16, -0.03], "900 K": [-0.64, -0.46, -0.28, -0.09]}, "conductivity_mass_in_electron_masses": {"300 K": [6.8, 6.8, 6.8, 6.9], "600 K": [7.5, 7.5, 7.5, 7.7], "900 K": [8.4, 8.4, 8.4, 8.5]}, "seebeck_mass_in_electron_masses": {"300 K": [8.9, 8.9, 8.8, 8.3], "600 K": [7.4, 7.4, 7.4, 7.2], "900 K": [6.3, 6.3, 6.3, 6.2]}, "highest_power_factor_over_relaxation_time_1e10_W_per_m_K2_s": {"300 K": 14, "600 K": 23, "900 K": 26}, "doping_at_that_power_factor_per_cm3": {"300 K": 1e+21, "600 K": 1e+21, "900 K": 1e+21}, "seebeck_coefficient_at_that_power_factor_microvolt_per_K": {"300 K": 184, "600 K": 248, "900 K": 278}, "gap_of_these_bands_eV": 5.39}, "structure": {"cell": {"a": 3.751, "c": 8.11}, "sites": [["Ca", "2d", "1/3", "2/3", 0.3005], ["C", "1a", 0, 0, 0], ["N", "2c", 0, 0, 0.1514], ["F", "2d", "1/3", "2/3", 0.5953]], "relaxed_in": "r²SCAN", "starting_structure": "a calculated one, made by putting other elements into a structure from the Materials Project or the Crystallography Open Database and relaxing it with the learned potential PET-OMat"}, "ground_state": {"method": "r²SCAN", "program": "dft", "energy_above_hull_meV_per_atom": 11, "magnetic_order": "none"}, "notes_on_the_results": {"notes": ["The holes are so heavy that they may hop rather than move in bands, which the calculation assumes.", "The bands are r²SCAN's, corrected by a fit to HSE06's own levels at 60 k-points. Near the edges the fit misses a point that is left out of it by about 1 meV, on average.", "The bands have a gap of 5.39 eV, against a gap of 4.53 eV in r²SCAN with spin–orbit coupling.", "Within 0.3 eV of their top, the valence bands have maxima at Γ (one valley, shared by 2 bands).", "The sums count the calculated bands' states within 1.2 eV of the band edges, with BoltzTraP2's limit on the Fermi function's argument (fd._FD_XMAX) set to 60. For the second set, our script finds the mean squared velocity at each energy in bins of 0.005 meV, on up to eight randomly shifted k-meshes.", "BoltzTraP2 interpolated the bands from 563 k-points that symmetry leaves distinct, and misses further points near the edges by about 1 meV. The crystal's lattice planes lie up to 8.1 Å apart, so each k-point near a band edge was put on a line of 16 across the zone, at right angles to those planes. As a check, the sums were repeated with lines of half as many, and with a Fourier series that is smoother from one line to the next, each time with other random shifts. That changes the given tables of Seebeck coefficients and conductivities by 1% or less, with a coefficient's size taken as at least 86 μV/K and at most 500.", "The values without an axis are for grains of all orientations side by side. It can conduct under 5% as well along c as it does at best, so the coefficient there is of little use.", "The highest power factor is sought among the dopings of 10¹⁷ to 10²¹ per cm³ that give the coefficient the carriers' own sign, and leave the Fermi level within 0.5 eV of the gap. At 300, 600 and 900 K it is still rising at one of those limits."]}, "run_times": {"this_property": ["r²SCAN+SOC single point with band energies, 2 runs (7 atoms, 108 k-points): 4 s (bands at 54 k-points) and 17 s (bands at 51 k-points) on 16 vCPUs.", "r²SCAN+SOC single point with band energies, 2 runs (7 atoms, 108 k-points, bands at 12 k-points): 12 to 17 s each on 4 vCPUs (Intel Xeon).", "Gaussian-process model of a hybrid's correction to the bands, 3 runs: 1 s each on 4 vCPUs (AMD EPYC), summing to 3 s.", "HSE06+SOC single point with band energies, 2 runs (7 atoms, 75 k-points, light settings): 61 s (bands at 20 k-points) and 85 s (bands at 28 k-points) on 16 vCPUs (Intel Xeon).", "r²SCAN+SOC single point with band energies, 2 runs (7 atoms, 108 k-points, bands at 238 k-points): 15 to 18 s each on 16 vCPUs (Intel Xeon).", "BoltzTraP2, band interpolation and Boltzmann transport, 3 runs (7 atoms, 3 bands): from 11 s (287 irreducible k-points) to 13 s (563 irreducible k-points) on 4 vCPUs (AMD EPYC), summing to 35 s.", "BoltzTraP2, band interpolation and search for valleys (7 atoms, 3 bands, 93 irreducible k-points): 4 s on 4 vCPUs (AMD EPYC).", "Together these used 58 vCPU-minutes."]}}